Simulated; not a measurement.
{"formula": "SrRhRuO6", "space_group": "P312", "property": "electric field gradients and quadrupole couplings", "method": {"name": "r²SCAN", "program": "dft", "known_error": "In our tests on 74 crystals, none a known magnet or with a U, 83 quadrupole couplings lay typically 10% from the measured ones, but small ones can be far off, and in four salts with nearly degenerate d orbitals Fe's Mössbauer splittings were mostly 1.6 to 3 times too large."}, "notes": ["The gradients are for atoms at rest. Vzz is the tensor's principal value of largest size. A coupling is the size of eQVzz/h, for the isotope's tabulated quadrupole moment Q (Stone, IAEA, INDC(NDS)-0833, 2021).", "The gradients are those of the magnetic state, whose order, uneven filling of the orbitals or slight distortion can give a site a gradient or an asymmetry that the structure's symmetry forbids. Where it makes a site's atoms differ, the largest is given. An NQR line leaves out the hyperfine field of that order, which would split it.", "The remaining notes are on the crystal's structure and ground state.", "The ground state leaves out spin–orbit coupling, which is strong on Rh and Ru, and can change or remove the moments, and with them the order and any gap.", "r²SCAN can choose the wrong magnetic order, or give one to a crystal that really has none."], "caution": "The crystal's structure or ground state is in some doubt; see the notes after the results.", "structure": {"cell": {"a": 5.214, "c": 5.233}, "sites": [["Sr", "1a", 0, 0, 0], ["Rh", "1d", "1/3", "2/3", 0.5], ["Ru", "1f", "2/3", "1/3", 0.5], ["O", "6l", 0.3868, 0.0049, 0.2975]], "relaxed_in": "r²SCAN", "starting_structure": "a calculated one from the Alexandria database"}, "values": {"sites": {"Sr": {"Vzz_1e21_V_per_m2": -1.02, "asymmetry": 0.0, "isotope": "87Sr", "quadrupole_coupling_size_MHz": 7.5, "highest_NQR_line_MHz": 1.25}, "Rh": {"Vzz_1e21_V_per_m2": -10.9, "asymmetry": 0.0}, "Ru": {"Vzz_1e21_V_per_m2": 0.96, "asymmetry": 0.0, "isotope": "101Ru", "quadrupole_coupling_size_MHz": 10.7, "highest_NQR_line_MHz": 3.2}, "O": {"Vzz_1e21_V_per_m2": -5.39, "asymmetry": 0.71, "Vzz_axis": "at 70° to its shortest bond (to Ru)", "isotope": "17O", "quadrupole_coupling_size_MHz": 3.33, "highest_NQR_line_MHz": 0.926}}}, "ground_state": {"method": "r²SCAN", "program": "dft", "energy_above_hull_meV_per_atom": 28, "magnetic_order": "antiferromagnetic"}, "notes_on_the_results": {"notes": ["By Löwdin's projections, O's p orbital along the axis of Vzz holds 1.70 electrons, and the two across it 1.57 each on average. These counts move charge from anions to cations, so they compare only between sites with like neighbours, and to about 0.03 electron. In our tests an imbalance of under 0.2 electron followed the gradient poorly.", "The remaining notes are on the crystal's structure and ground state.", "Without a U, the gap in r²SCAN of a compound with moments on an open d shell can be several times too narrow."]}, "run_times": {"this_property": ["r²SCAN single point with electric field gradients (18 atoms, 500 k-points, spin-polarised): 27 s on 16 vCPUs (AMD EPYC).", "r²SCAN single point (18 atoms, 500 k-points, spin-polarised): 33 s on 16 vCPUs (AMD EPYC).", "Together these used 16 vCPU-minutes."]}}